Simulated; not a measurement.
{"formula": "CaRu4B4", "space_group": "P4_2/nmc", "property": "plasma frequency and Fermi velocity", "method": {"name": "r²SCAN", "program": "The DFT code and BoltzTraP2 26.3.1", "known_error": "In our tests on 28 metals, its plasma frequencies missed the measured ones by 13% in the median and were mostly too high, most of all in the magnets Fe and FeSn, at 1.7 and 2.6 times the measured."}, "notes": ["BoltzTraP2 interpolated the bands from 245 irreducible k-points. The sums over the Fermi surface are at 300 K, without spin–orbit coupling. The plasma frequency is Drude's, unscreened. All electrons are taken to have one mean free path λ, which isn't calculated. Correlations that make electrons heavier are left out."], "caution": "The crystal's structure or ground state is in some doubt; see the notes after the results.", "structure": {"origin_choice": 2, "cell": {"a": 5.373, "c": 7.215}, "sites": [["Ca", "2a", 0.75, 0.25, 0.75], ["Ru", "8g", 0.25, 0.5051, 0.6091], ["B", "8g", 0.25, 0.0742, 0.9008]], "relaxed_in": "r²SCAN", "starting_structure": "a calculated one from the Alexandria database"}, "values": {"plasma_frequency_eV": 3.35, "rms_fermi_velocity_1e5_m_per_s": 2.45, "resistivity_times_mean_free_path_1e-16_ohm_m2": 11.5, "lowest_plasma_frequency_eV": 2.98, "highest_plasma_frequency_eV": 3.51, "resistivity_times_mean_free_path_along_best_axis_1e-16_ohm_m2": 10.5, "resistivity_times_mean_free_path_along_worst_axis_1e-16_ohm_m2": 14.3}, "ground_state": {"method": "r²SCAN", "program": "dft", "energy_above_hull_meV_per_atom": 87, "magnetic_order": "none"}, "notes_on_the_results": {"notes": ["The plasma frequency is 3.51 eV in the ab plane and 2.98 along c, with a root mean square of 3.35. On their own k-mesh, these sums have 0.83 states per eV and atom at the Fermi level.", "The resistivity times λ is 10.5 × 10⁻¹⁶ Ω m² in the ab plane and 14.3 along c, with a harmonic mean of 11.5.", "The remaining notes are on the crystal's structure and ground state.", "Another structure of this formula, one from Alexandria in space group P4_2/n, lies 69 meV per atom below the crystal."]}, "run_times": {"this_property": ["r²SCAN single point with band energies, 5 runs (18 atoms, 216 k-points): from 12 s (bands at 48 k-points) to 81 s (bands at 320 k-points) on 16 vCPUs (Intel Xeon), summing to 2.9 min.", "BoltzTraP2, band interpolation and Boltzmann transport, 3 runs (18 atoms, 10 bands): from 3 s (48 irreducible k-points) to 4 s (245 irreducible k-points) on 4 vCPUs (AMD EPYC), summing to 11 s.", "Together these used 46 vCPU-minutes."]}}